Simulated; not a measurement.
{"formula": "Sc2Au6In", "space_group": "C2/m", "property": "optical response and colour of a metal", "method": {"name": "r²SCAN", "program": "dft", "known_error": "In our tests on 21 metals, its reflectance near 633 nm missed the measured one by 4 percentage points in the median, but by 19 to 28 in copper, TiN and AuAl₂, and in an earlier test by 38 in VN."}, "notes": ["The spectrum is that of independent particles, without local fields or spin–orbit coupling. The free electrons' damping isn't calculated, but taken as 0.1 eV. The transitions between bands are smeared by 0.1 eV, and their lifetimes, which would smooth peaks and dips, are left out.", "A reflectance is a flat surface's at normal incidence, and the colour is that of its mirror reflection in daylight. They and ε are means over polarisations. The film is free-standing and has that mean ε, and the sunlight is AM1.5G. The sphere is far smaller than the wavelength, and a value for a range is a mean over photon energy.", "r²SCAN puts the filled d bands of Au too high, so any transitions from them begin too low, in a true metal by some tenths of an eV.", "The lowest plasmon is taken as the first energy at which ε₁ rises through zero with an ε₂ under 2, or under 5 if that zero is sharp. The strongest peak of energy loss can lie far higher. Over 8 eV ε₁ often grazes zero, so the plasmon can be many eV wide, and another zero could have counted. Its energy hasn't been tested against measurement."], "structure": {"cell": {"a": 5.016, "b": 15.194, "c": 5.029, "beta": 119.25}, "sites": [["Sc", "4g", 0, 0.1643, 0], ["Au", "4i", 0.3323, 0, 0.1721], ["Au", "8j", 0.1619, 0.3293, 0.3246], ["In", "2c", 0, 0, 0.5]], "relaxed_in": "r²SCAN", "starting_structure": "a calculated one from the Alexandria database"}, "values": {"unscreened_plasma_energy_of_free_electrons_eV": 4.09, "least_unscreened_plasma_energy_over_polarisations_eV": 3.17, "polarisation_of_plasmon_and_onset": "in the direction in which the crystal conducts best", "lowest_plasmon_eV": 11.03, "interband_onset_eV": null, "reflectance_percent": {"450 nm": 51, "550 nm": 53, "633 nm": 53, "650 nm": 53}, "permittivity_at_633_nm": {"ε1": -0.43, "ε2": 18}, "interband_ε2": {"0.5 eV": 66, "0.75 eV": 43, "1 eV": 31, "1.25 eV": 28, "1.5 eV": 23, "2 eV": 18, "3 eV": 13, "5 eV": 9.8}, "plasmonic_quality_−ε1/ε2_at_633_nm": 0.02, "colour_CIELAB": {"L*": 78, "a*": -1, "b*": 2, "C*": 2}, "sunlight_absorbed_by_an_opaque_piece_percent": 42, "daylight_through_a_10_nm_film_percent": 24, "width_of_hyperbolic_range_eV": 0.0, "absorption_of_a_small_sphere_in_water_um2_per_um3": {"400 to 700 nm": 16, "700 to 1350 nm": 5.9}, "mean_interband_ε2_from_800_to_2500_nm": 36}, "ground_state": {"method": "r²SCAN", "program": "dft", "energy_above_hull_meV_per_atom": 48, "magnetic_order": "none"}, "notes_on_the_results": {"notes": ["The free electrons' plasma energy is 4.09 eV (4.9 at 13° from c, 4.0 at 16° from a and 3.2 along b). The plasmon is given for light polarised in the direction in which the crystal conducts best. That polarisation's ε₁ first rises through zero at 1.55 eV, but with an ε₂ of 16 that is too damped to count as a plasmon. The lowest zero that is sharp, or has little loss, is the plasmon at 11.03 eV.", "For light polarised in the direction in which the crystal conducts best, the ε₂ of the transitions between bands is already over 1 at 0.3 eV, the lowest energy that is looked at, so no onset is given. A clear window, in which it stays under 1 just above the plasmon, is looked for only where the plasmon lies under 5 eV.", "At 633 nm, by axis, ε is −6.4 + 21i along b, 1.4 + 16i at 14° from c and 3.8 + 18i at 43° from a. Depending on the polarisation, the reflectance runs from 48 to 61%, a contrast of 13 points.", "The absorption of a small sphere of it in water has no strong, clear peak between 0.5 and 5 eV, but rises to 51 μm² per μm³ by 5 eV. The sphere's plasmon needs ε₁ near −3.5 and a small ε₂.", "From 1.51 eV to 3.24 eV, ε₁ is negative for one polarisation and positive for another, and that is the widest of several such stretches. But to count as hyperbolic it has to be larger in size than ε₂ in both, and no such range is 0.05 eV wide. Within that stretch it comes nearest at 2.11 eV, where ε is −4.5 + 19i along b and 4.2 + 17i at 51° from c."]}, "run_times": {"this_property": ["r²SCAN single point with independent-particle optics (9 atoms, 375 k-points, 135 bands, k·p interpolation between the k-points): 3.3 min on 4 vCPUs (AMD EPYC)."]}}